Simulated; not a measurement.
{"formula": "NaBCl4", "space_group": "I-42m", "property": "spin–orbit splittings at the band edges", "method": {"name": "r²SCAN with spin–orbit coupling", "program": "our DFT code", "known_error": "In our tests on 11 semiconductors with no atom heavier than tellurium, r²SCAN's split-off energies were typically 5% under the measured ones (in Carrier and Wei, arXiv:cond-mat/0403409), while its gaps are usually too narrow, and its spin splittings have had only one test against measurement (Sakano et al., arXiv:1205.3005)."}, "notes": ["The bands, and so the gap, were made self-consistent with spin–orbit coupling, with no atom moved.", "Coordinates of k are in the reciprocal axes of the conventional cell.", "The remaining notes are on the crystal's structure and ground state.", "The gap of a halide in r²SCAN is typically 25 to 35% too narrow, by our tests."], "structure": {"cell": {"a": 6.212, "c": 7.276}, "sites": [["Na", "2a", 0, 0, 0], ["B", "2b", 0, 0, 0.5], ["Cl", "8i", 0.172, 0.172, 0.3509]], "relaxed_in": "r²SCAN", "starting_structure": "a calculated one, made by putting other elements into a structure from the Materials Project or the Crystallography Open Database and relaxing it with the learned potential PET-OMat"}, "values": {"r²SCAN_gap_without_the_coupling_eV": 6.11, "r²SCAN_gap_with_the_coupling_eV": 6.11, "valence_top_at": "zone-boundary point k = (0, 0, 1)", "conduction_bottom_at": "Γ", "valence_spin_splitting_meV": 0, "valence_spin_splitting_coefficient_α_eV_Å": "under 0.05", "conduction_spin_splitting_meV": 0, "conduction_spin_splitting_coefficient_α_eV_Å": "under 0.05"}, "ground_state": {"method": "r²SCAN", "program": "our DFT code", "energy_above_hull_meV_per_atom": 13, "magnetic_order": "none"}, "repeats": [{"of": "a study of the band edges with spin–orbit coupling", "report": ["VASP calculated the crystal again in r²SCAN with spin–orbit coupling, self-consistently and with no atom moved. VASP's levels were taken at the k-points of our DFT code's edges. The bands without the coupling are our DFT code's, and so is the finding of which levels have opposed spins.", "Band gap with the coupling: 6.13 eV, indirect, from the zone-boundary point k = (0, 0, 1) to Γ. At the valence edge's k-point the direct gap is only 23 meV wider. Here k is in the reciprocal axes of the conventional cell.", "Without the coupling, neither edge is a threefold level that lies clear of the other bands, so no split-off energy is given.", "Spins at the valence edge: the band's two branches lie within 1 meV of each other. Near the zone-boundary point k = (0, 0, 1) they have no splitting that is linear in k, or one with a coefficient under 0.05 eV Å. The fit gives about 0.011, which is too small for this tool to resolve.", "Spins at the conduction edge: the band's two branches lie within 1 meV of each other. Near Γ they have no splitting that is linear in k, or one with a coefficient under 0.05 eV Å."]}], "notes_on_the_results": {"notes": ["Without the coupling, neither edge is a threefold level that lies clear of the other bands, so no split-off energy is given.", "Spins at the valence edge: the band's two branches lie within 1 meV of each other. Near the zone-boundary point k = (0, 0, 1) they have no splitting that is linear in k, or one with a coefficient under 0.05 eV Å. The fit gives about 0.005, which is too small to be resolved here.", "Spins at the conduction edge: the band's two branches lie within 1 meV of each other. Near Γ they have no splitting that is linear in k, or one with a coefficient under 0.05 eV Å.", "The remaining notes are on the crystal's structure and ground state.", "Another structure of this formula, one built by analogy with a form of LiGaCl₄, in space group P2_1/c, lies 10 meV per atom below the crystal."]}, "run_times": {"this_property": ["Our DFT code, r²SCAN+SOC single point with band energies (6 atoms, 4×4×4 k-mesh, with a search for the band edges over many further k-points): 9 s on 16 vCPUs (Intel Xeon)."]}}